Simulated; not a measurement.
{"formula": "Ca2LaPdPt2Sn3", "space_group": "Amm2", "property": "relaxed structure and formation energy", "method": {"name": "r²SCAN", "program": "our DFT code", "known_error": "On alloys and other crystals with few anions or none in our tests, it missed measured formation enthalpies by 0.05 eV per atom and volumes by 1.5% on average. Its competing phases and elements may have used any of our builds. Put on one zero, their energies agreed within 0.13 meV per atom in nine of ten, but about one magnetic run in fifty ended in another state."}, "notes": ["A learned potential took the relaxation's first steps, and DFT finished it. No distortion of lower symmetry was looked for, except any that an order of spins or orbitals brings, so the crystal may be unstable against one.", "The values with spin–orbit coupling rest on a further run, with no atom moved. All the others leave it out. In our tests on six compounds, our DFT code and VASP differed by 0.01 eV per atom on average in the coupling's effect on the formation energy.", "The hull is built from a list of measured and predicted phases of these elements, in the same method. Most of those were relaxed by a learned potential and then loosely by DFT, which in a few left the potential's cell as it was.", "In our tests the cohesive energies of 22 transition metals missed by 0.4 eV per atom on average, and a compound carries its elements' errors in proportion.", "The states at the Fermi level are averaged over about 0.1 eV.", "A label such as Sn1 counts that element's sites, in the structure's order.", "Our list of phases has no other structure of this formula, so none was compared.", "r²SCAN puts grey tin, the reference for Sn, about 0.1 eV per atom too far below white tin, the metal (against the real difference in Mehl et al., arXiv:2010.07168). So a metal's formation energy can be about 0.1 eV too high for each Sn atom, as our fit to measured intermetallics also finds, with a wide scatter. That changes its energy above the hull only where elemental Sn is a competing phase."], "values": {"formation_energy_eV_per_atom": -0.972, "energy_above_hull_meV_per_atom": 30, "cohesive_energy_eV_per_atom": 4.68, "band_gap_eV": 0.0, "states_at_fermi_level_per_eV_per_atom": 0.5, "unenhanced_sommerfeld_coefficient_mJ_per_K2_per_mol_of_atoms": 1.18, "density_g_per_cm3": 8.69, "volume_Å3_per_atom": 22.75, "magnetic_order": "none", "formation_energy_with_spin_orbit_eV_per_atom": -0.956, "band_gap_with_spin_orbit_eV": 0.0, "states_at_fermi_level_with_spin_orbit_per_eV_per_atom": 0.46, "dimensions_of_bonding": 3, "is_polar": true, "nearest_neighbours_Å": {"Pd–Sn": 2.8, "Pt–Sn": 2.82, "La–Pt": 3.04, "Ca–Pd": 3.06}, "neighbours": {"Ca": "1 Pd at 3.06 Å, 4 Pt (2 at 3.08 and 2 at 3.14 Å) and 6 Sn (2 at 3.26 and 4 at 3.39 Å)", "La": "4 Pt at 3.04 Å, 1 Pd at 3.17 Å and 6 Sn (2 at 3.30 and 4 at 3.50 Å)", "Pd": "6 Sn (2 at 2.80 and 4 at 2.84 Å), 2 Ca at 3.06 Å and 1 La at 3.17 Å", "Pt": "3 Sn (1 at 2.82, 1 at 2.85 and 1 at 2.90 Å), 2 La at 3.04 Å and 4 Ca (2 at 3.08 and 2 at 3.14 Å)", "Sn1": "2 Pd at 2.80 Å, 2 Pt at 2.90 Å, 2 Sn at 3.24 Å, 2 La at 3.30 Å and 4 Ca at 3.39 Å", "Sn2": "2 Pt at 2.82 and 2.85 Å, 2 Pd at 2.84 Å, 2 Sn at 3.24 and 3.34 Å, 4 Ca (2 at 3.26 and 2 at 3.39 Å) and 2 La at 3.50 Å"}, "shortest_distances_of_other_pairs_Å": {"Ca–La": 3.88, "Ca–Ca": 3.95}, "lowest_mixture_of_other_formulas": [{"formula": "CaPtSn", "space_group": "Pnma", "share_of_atoms": 0.444, "formation_energy_eV_per_atom": -1.0, "structure_is_from": "the Materials Project"}, {"formula": "La3PdPt2Sn3", "space_group": "P-62m", "share_of_atoms": 0.333, "formation_energy_eV_per_atom": -1.11, "structure_is_from": "OQMD"}, {"formula": "CaPdSn", "space_group": "Pnma", "share_of_atoms": 0.222, "formation_energy_eV_per_atom": -0.843, "structure_is_from": "the Materials Project"}], "energy_above_that_mixture_meV_per_atom": 30}, "structure": {"cell": {"a": 4.206, "b": 12.867, "c": 7.567}, "sites": [["Ca", "4d", 0, 0.2054, 0], ["La", "2a", 0, 0, 0.3759], ["Pd", "2a", 0, 0, 0.7955], ["Pt", "4e", 0.5, 0.1645, 0.3011], ["Sn", "2b", 0.5, 0, 0.0392], ["Sn", "4e", 0.5, 0.1298, 0.673]], "relaxed_in": "r²SCAN", "before_relaxation": {"source": "a calculated one from the Open Quantum Materials Database", "space_group": "Amm2", "cell": {"a": 4.224, "b": 12.96, "c": 7.603}, "sites": [["Ca", "4d", 0, 0.2041, 0], ["La", "2a", 0, 0, 0.3782], ["Pd", "2a", 0, 0, 0.795], ["Pt", "4e", 0.5, 0.1642, 0.3017], ["Sn", "2b", 0.5, 0, 0.042], ["Sn", "4e", 0.5, 0.1304, 0.6724]]}}, "notes_on_the_results": {"notes": ["The formation energy is relative to fcc Ca, double hcp La, fcc Pd (ferromagnetic in r²SCAN, unlike the real metal; the moments lower that metal by about 10 meV per Pd atom), fcc Pt and grey Sn.", "No lower state came from starting with parallel spins."]}, "run_times": {"relaxation_and_ground_state": ["The learned potential PET-MAD, first guess at the structure, which DFT may not use (9 atoms): 10 s on 4 vCPUs (AMD EPYC).", "Our DFT code, r²SCAN single point, 5 runs (9 atoms): from 19 s (150 k-points, light settings) to 55 s (150 k-points, spin-polarised, light settings) on 4 vCPUs (Intel Xeon), summing to 3.3 min.", "Our DFT code, r²SCAN relaxation, 2 runs (9 atoms, 5 steps): 24 s (180 k-points) and 31 s (432 k-points) on 16 vCPUs (Intel Xeon).", "Our DFT code, r²SCAN single point with band energies (9 atoms, 224 k-points, bands at 196 k-points): 16 s on 16 vCPUs (Intel Xeon).", "Our DFT code, r²SCAN single point with density of states (9 atoms, 96 k-points, 768-point k-mesh for the density of states): 17 s on 16 vCPUs (Intel Xeon).", "Our DFT code, r²SCAN+SOC single point with density of states (9 atoms, 96 k-points, 768-point k-mesh for the density of states): 61 s on 16 vCPUs (Intel Xeon).", "Together these used 54 vCPU-minutes."]}}